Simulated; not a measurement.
{"formula": "LiNbO2", "space_group": "P6_3/mmc", "property": "infrared spectrum", "method": {"name": "r²SCAN, from the harmonic vibrations at Γ and the Born charges", "program": "dft", "known_error": "In our tests of r²SCAN on 200 measured infrared and Raman lines of 41 crystals, half of the frequencies were within 1.6% and nine in ten within 7%, soft ones worst, but no intensity was compared with a measurement."}, "notes": ["By symmetry, the optical modes are A1g + E1g + 2E2g, seen in Raman spectra alone; 2A2u + 2E1u, seen in infrared spectra alone; and 2B1g + 2B2u + 2E2u, seen in neither.", "The lines are at their harmonic, transverse frequencies. Stability away from Γ wasn't calculated. Only some are described one by one, mostly the strongest. Intensities are areas, averaged over directions and for a mole of the formula as it's written. A relative one has the largest as 100, and is null where symmetry forbids the line. Brackets give the direction of the field that is absorbed. Only the main shares of the kinetic energy are given. A line with no motion named may still stretch bonds.", "The remaining notes are on the crystal's structure and ground state.", "The gap in r²SCAN is typically 20 to 30% too narrow, by our tests."], "structure": {"cell": {"a": 2.903, "c": 10.436}, "sites": [["Li", "2a", 0, 0, 0], ["Nb", "2c", "1/3", "2/3", 0.25], ["O", "4f", "1/3", "2/3", 0.6232]], "relaxed_in": "r²SCAN", "starting_structure": "a measured one from the Crystallography Open Database"}, "values": {"infrared_active_lines": 4, "strongest_line_cm-1": 444, "its_intensity_km_per_mol": 1162, "total_intensity_km_per_mol": 2175, "highest_polar_longitudinal_frequency_cm-1": 733, "lines": [{"frequency_cm-1": 71, "symmetry": "E2g", "relative_intensity": null, "raman_active": true, "kinetic_energy": "Nb 77%, O 23%"}, {"frequency_cm-1": 227, "symmetry": "E1u (⊥ c)", "relative_intensity": 22, "raman_active": false, "kinetic_energy": "Li 94%", "motion": "stretches Li–O"}, {"frequency_cm-1": 413, "symmetry": "A2u (∥ c)", "relative_intensity": 52, "raman_active": false, "kinetic_energy": "Li 89%", "motion": "stretches Li–O"}, {"frequency_cm-1": 444, "symmetry": "E1u (⊥ c)", "relative_intensity": 100, "raman_active": false, "kinetic_energy": "O 76%, Nb 24%", "motion": "stretches Nb–O"}, {"frequency_cm-1": 630, "symmetry": "A2u (∥ c)", "relative_intensity": 13, "raman_active": false, "kinetic_energy": "O 66%, Nb 29%", "motion": "stretches Nb–O"}, {"frequency_cm-1": 715, "symmetry": "B1g", "relative_intensity": null, "raman_active": false, "kinetic_energy": "O 79%, Nb 21%", "motion": "stretches Nb–O"}], "all_absorbing_lines_cm-1": [227, 413, 444, 630], "their_relative_intensities": [22, 52, 100, 13]}, "ground_state": {"method": "r²SCAN", "program": "dft", "energy_above_hull_meV_per_atom": 0, "magnetic_order": "none"}, "notes_on_the_results": {"notes": ["The Born charges, as means over directions and each element's atoms, are 1.31 for Li, 2.35 for Nb and −1.83 for O."]}, "run_times": {"this_property": ["r²SCAN DFPT Γ-point phonons, permittivity and Born charges with their ground state (8 atoms, 243 k-points, 400-point k-mesh for the field's response in a reduced basis): 27 s on 16 vCPUs (AMD EPYC)."]}}